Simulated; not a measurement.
{"formula": "LaAl2", "space_group": "Fd-3m", "property": "dilute substitutional solute", "of": {"solute": "Mn"}, "method": {"name": "r²SCAN supercell, relaxed in a fixed cell and corrected for its strain", "program": "our DFT code", "known_error": "In pure non-magnetic metals, plain r²SCAN missed 22 measured heats of solution by 0.13 eV on average and up to 0.5, 32 changes of volume by 0.6 Å³ and up to 3.8, with transition metals' the worst, and 18 bindings with a vacancy by 0.07 eV and up to 0.2, and all three heats at saturation were 0.3 to 0.7 eV too high; no compound was checked."}, "notes": ["One atom of Mn took the place of one of Al or La in a supercell of 48 atoms that repeats every 11.5 Å, and the atoms were relaxed in the fixed cell. Each of two unlike sites was calculated."], "caution": "The crystal's structure or ground state is in some doubt; see the notes after the results.", "structure": {"origin_choice": 2, "cell": {"a": 8.134}, "sites": [["La", "8a", 0.125, 0.125, 0.125], ["Al", "16d", 0.5, 0.5, 0.5]], "relaxed_in": "r²SCAN", "starting_structure": "a calculated one from the Materials Project"}, "values": {"replaces": "Al", "heat_of_solution_from_its_element_eV": -0.01, "chemical_potential_of_the_replaced_atom_for_that_heat_from_its_element_eV": -0.69, "heat_of_solution_at_saturation_eV": 0.01, "change_of_volume_Å3_per_solute_atom": -0.6, "solute_moment_μB": 4.0}, "ground_state": {"method": "r²SCAN", "program": "our DFT code", "energy_above_hull_meV_per_atom": 0, "magnetic_order": "none"}, "notes_on_the_results": {"notes": ["Its heat of solution on Al is −0.01 eV, counted from antiferromagnetic δ-Mn (space group Im-3m, lower in r²SCAN than its usual form). That is for the growth of the host that favours the solute most, with a chemical potential, counted from the element at 0 K, of −0.69 eV for Al, in equilibrium with solid LaAl from the Materials Project. The heat would be 1.13 eV on La, in the growth that favours each. So those differences needn't be site preferences. The Mn prefers the site of Al to that of La by 1.93 eV where the host is grown poorest in Al, and the site of Al to that of La by 0.75 eV where it is poorest in La. At saturation the heat on Al is 0.01 eV, with chemical potentials, counted from the elements at 0 K, of −0.02 eV for Mn and −0.69 eV for Al, in equilibrium with solid LaAl from the Materials Project and solid Mn₃Al from our own calculations. That heat depends on how stable solid Mn₃Al really is, for which only a predicted structure was used. With little or no cost even then, it may dissolve far beyond the dilute limit, or form a compound that isn't listed.", "With the Mn on Al, relaxing moves the nearest atoms: 6 Al by 0.05 Å inwards; 6 La by 0.02 Å outwards. The Mn stays on the site, and as nearest neighbours has 6 Al at 2.83 Å and 6 La at 3.39 Å. By the cell's stress and the host's bulk modulus, each atom of Mn would shrink the crystal by 0.6 Å³, or 3% of a mean atom's volume. The Mn has a moment of 3.97 μB. A real solute's may fluctuate or be screened, which this calculation can't show, and its size and heat depend on it. The cell has a net moment of 3.49 μB, along the solute's.", "On La the Mn would change the volume by −13.9 Å³, has a moment of 4.47 μB, and has 12 Al at 3.34 Å and 4 La at 3.43 Å.", "No site between the atoms was calculated. Each cell was relaxed again after the Mn had been pushed 0.3 Å off its place, so that no symmetry could hold it. That gained no more than 0.02 eV. A lower form may still have been missed. Zero-point motion and the entropy of vibrations are left out.", "The remaining notes are on the crystal's structure and ground state.", "Only estimates put some other structures of this formula higher, so one may still be lower. They rest partly on a stored DFT result in VASP's r²SCAN, shifted by a fit to the scale of our DFT code's r²SCAN, and partly on a structure that a learned potential relaxed, and DFT didn't."]}, "run_times": {"this_property": ["Choice of a supercell: 3 s on 16 vCPUs (AMD EPYC).", "Our DFT code, r²SCAN single point, 3 runs (6 atoms, 10×10×10 k-mesh): 8 to 9 s each on 4 vCPUs (AMD EPYC), summing to 25 s.", "Our DFT code, r²SCAN single point, 4 runs (48 atoms, spin-polarised): from 17 s (16 k-points) to 53 s (5×5×5 k-mesh) on 16 vCPUs (AMD EPYC), summing to 2.3 min.", "Our DFT code, r²SCAN relaxation in a fixed cell, 8 runs (48 atoms, 16 k-points): from 9 s (3 steps) to 85 s (spin-polarised, 5 steps) on 16 vCPUs (AMD EPYC), summing to 4.5 min.", "Together these used 1.9 vCPU-hours.", "Its runs, timed or not, include those on the perfect crystal, but not any shared ones behind its elements' energies and its competing phases."]}}